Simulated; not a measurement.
{"formula": "Zr2FeIr", "space_group": "P4/mmm", "property": "magnetocrystalline anisotropy and orbital moments", "method": {"name": "r²SCAN with spin–orbit coupling, in the projected form, by second variation, summed by tetrahedra", "program": "dft", "known_error": "On 20 ferromagnetic metals in our tests, given their measured structures and orders, it had the measured easy direction for 16 and the anisotropy constant within a factor of two for 10, but another order can reverse its sign. r²SCAN has no unique form for spins that can tilt. On 60 random magnets with small cells, in the DFT code but with smearing, older PAW data and coarser k-meshes, the spin–orbit part in its multicollinear form, which we trust less, differed from the projected form's by a median of 21%, and had the other sign for 6. In the projected form, second variation came within 10% of self-consistent runs for 56 of the 58 of those that had both."}, "notes": ["With so heavy an element, second variation can be a third off a self-consistent result.", "The anisotropy is for 0 K, and includes the dipolar energy. We haven't tested the orbital moments against measurements.", "The remaining notes are on the crystal's structure and ground state.", "r²SCAN puts the magnetic metals Cr, Fe and Co too low in energy beside many of their compounds, so one that has been made can seem unstable, most of all where that element is among its competing phases.", "r²SCAN can give a metal moments that are too large, or that the real one lacks, and can choose the wrong order."], "values": {"anisotropy_constant_MJ_per_m3": -0.85, "anisotropy_energy_meV_per_magnetic_atom": -0.36, "easy_plane_at_right_angles_to": "c", "direction_is_clear_of_the_k_point_error": true, "orbital_moments_μB": {"spins along c": {"Fe": 0.028}, "spins along a": {"Fe": 0.023}}}, "structure": {"cell": {"a": 4.574, "c": 3.291}, "sites": [["Zr", "2e", 0, 0.5, 0.5], ["Fe", "1a", 0, 0, 0], ["Ir", "1c", 0.5, 0.5, 0]], "relaxed_in": "r²SCAN", "starting_structure": "a calculated one from the Alexandria database"}, "ground_state": {"method": "r²SCAN", "program": "dft", "energy_above_hull_meV_per_atom": 84, "magnetic_order": "antiferromagnetic"}, "notes_on_the_results": {"notes": ["In the calculated order, spins are parallel out to 3.29 Å, and opposed in all of the Fe–Fe pairs at 4.57 Å and in all at 5.64 Å. The real crystal's pattern can be another.", "Spin–orbit coupling is added to the collinear state by second variation. In r²SCAN the spin moments within atomic spheres are Fe ±1.89 μB.", "The spins lie in the plane at right angles to c. Along c they cost 0.364 meV per magnetic atom more, so K = −0.85 MJ/m³, to within about 0.15 from the k-points and how they are summed.", "In meV per magnetic atom, the energy along a less that along c is made of −0.248 from spin–orbit coupling in second variation with smearing, −0.128 from removing the smearing and +0.013 from the dipolar fields between the atoms (without a sample's shape). Half the change in each element's spin–orbit energy is Zr +0.006, Fe −0.096, Ir −0.167. That splits what two elements cause together equally between them, and would add up to the first part if second order were exact. The shares leave out what removing the smearing adds, so they are at best a rough guide to which element causes the anisotropy.", "Orbital moments are means over a site's atoms, projected on orthogonalised (Löwdin) atomic orbitals, in second variation, and positive where parallel to the atom's spin.", "The dipolar part is summed over the spin density of the run without spin–orbit coupling. It leaves out each atom's field on itself, taking an atom to be all the points that lie nearest to it. With touching spheres as the atoms, it would be +0.012 meV per magnetic atom, in place of +0.013.", "In its projected form, r²SCAN sees the spin density only along the direction that is being tested, so a tilt of the spins away from that direction has no exchange field.", "The finest k-mesh has 6,912 points. The directions' energies are summed on it by tetrahedra, which have no smearing but converge more slowly with the k-mesh. The density, the spin and orbital moments and the elements' shares have a Gaussian smearing of 0.1 eV. The PAW data and the cutoff, of 627 eV, are the defaults of the DFT code.", "The remaining notes are on the crystal's structure and ground state.", "Another structure of this formula, one built by analogy with a form of Hf₂FeIr, in space group Fm-3m, lies 25 meV per atom below the crystal."]}, "run_times": {"this_property": ["r²SCAN single point (8 atoms, 256 k-points, spin-polarised): 26 s on 4 vCPUs (Intel Xeon).", "NumPy and SciPy, dipolar sum over the spin density: 6 s on 4 vCPUs (Intel Xeon).", "r²SCAN single point with force-theorem magnetic anisotropy, continued from the converged state, 2 runs (8 atoms, 256 k-points, spin-polarised): 3.9 min (2,048-point k-mesh for the non-self-consistent bands) and 8.3 min (6,912-point k-mesh for the non-self-consistent bands) on 4 vCPUs (Intel Xeon).", "Together these used 51 vCPU-minutes."]}}